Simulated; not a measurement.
{"formula": "Sm4Fe3B6", "space_group": "C2/m", "property": "magnetic ground state among collinear orders", "method": {"name": "r²SCAN", "program": "our DFT code", "known_error": "On metals of V to Ni other than oxides and halides in our tests, it told rightly whether a magnet has a net moment or is an antiferromagnet in 82 of 96, made strong magnets' net moments 14% too large on average, and gave moments to 13 of 22 that have no magnetic order. Its competing phases and elements may have used one too. Put on one zero, their energies agreed within 0.13 meV per atom in nine of ten, but about one magnetic run in fifty ended in another state."}, "notes": ["The moments are spins alone, and a site's is that within a sphere whose radius is about 0.4 of its atom's shortest bond.", "A label such as Sm2 counts that element's sites, in the structure's order.", "Sm is calculated as trivalent, with its 4f electrons held in the core, so their moment and levels are left out. Its PAW file is pslibrary's, regenerated with an added f projector that was set by agreement with VASP.", "r²SCAN puts the magnetic metals Cr, Fe and Co too low in energy beside many of their compounds, so one that has been made can seem unstable, most of all where that element is among its competing phases.", "r²SCAN can give a metal moments that are too large, or that the real one lacks, and can choose the wrong order."], "caution": "Some of these results are doubtful; see the notes after them.", "values": {"magnetic_order_without_4f_moments": "antiferromagnetic", "kind_of_order_is_decided_in_this_method": true, "net_moment_without_4f_moments_μB_per_formula_unit": 0.0, "site_moments_without_4f_moments_μB": {"Sm2": [0.08, -0.08], "Fe1": [3.05, -3.05], "Fe2": [1.93, -1.93]}, "list_of_orders": [{"order": "the ground state's order (spins opposed in none of the Fe–Fe pairs at 2.56 Å and 1/3 at 3.91 Å)", "energy_meV_per_magnetic_atom": -26}, {"order": "spins opposed in none of the Fe–Fe pairs at 2.56 Å and 2/3 at 3.91 Å", "energy_meV_per_magnetic_atom": -18.5}, {"order": "spins opposed in none of the Fe–Fe pairs at 2.56 Å and all at 3.91 Å", "energy_meV_per_magnetic_atom": -15.1}, {"order": "parallel spins", "energy_meV_per_magnetic_atom": 0}, {"order": "spins opposed in all of the Fe–Fe pairs at 2.56 Å and all at 3.91 Å", "energy_meV_per_magnetic_atom": 49}]}, "structure": {"cell": {"a": 9.33, "b": 5.377, "c": 7.767, "beta": 106.27}, "sites": [["Sm", "4i", 0.2298, 0, 0.7711], ["Sm", "4i", 0.4384, 0, 0.2301], ["Fe", "2a", 0, 0, 0], ["Fe", "4i", 0.126, 0, 0.3366], ["B", "4h", 0, 0.1675, 0.5], ["B", "8j", 0.1672, 0.3337, 0.5011]], "relaxed_in": "r²SCAN", "starting_structure": "a calculated one from the Materials Project"}, "ground_state": {"method": "r²SCAN", "program": "our DFT code", "energy_above_hull_meV_per_atom": 79}, "notes_on_the_results": {"notes": ["By their coarse meshes of k-points, the list's energies can be several meV off.", "The crystal's relaxation began in space group R-3m with 13 atoms in the primitive cell, and didn't keep that symmetry.", "Spins are parallel out to 2.55 Å, and opposed in all of the Fe2–Fe2 pairs at 3.91 Å and in none at 3.97 Å.", "This is the lowest state found from 15 collinear starts. The list's distances and energies, per Fe, are from rougher runs with fewer k-points, on the structure relaxed from parallel spins. With the two compared states relaxed and with the full k-points, this state lies 48 meV per Fe below parallel spins. The list leaves out further states, from +2.1 up."]}}